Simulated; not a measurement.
{"formula": "SrGeO3", "space_group": "P-1", "property": "Seebeck coefficient against doping and temperature", "of": {"carriers": "electrons"}, "method": {"name": "Boltzmann equation at a constant relaxation time, on HSE06's bands without spin–orbit coupling, as our own script fitted them to its levels and r²SCAN's", "program": "The DFT code and BoltzTraP2 26.3.1", "known_error": "In our only tests with gaps over 1 eV in r²SCAN, on three oxides and TiCoSb, whose gaps reach 2.2 eV, it fell short of all 14 measured coefficients, typically by a third. Those tests were with spin–orbit coupling. Our checks add no k-points between the lines that a note describes, so a value can occasionally be off by several times what they show, above all where many bands cross near an edge, as in a supercell."}, "notes": ["Each mass is that of one parabolic band with as many electrons and the same conductivity or Seebeck coefficient.", "The values without an axis are for grains of all orientations side by side. In so low a symmetry the axes are the conductivity's principal ones, which are found anew at each doping and temperature.", "While one sign of carrier conducts, the coefficient depends on how the relaxation time changes with energy, and not on its length. The second set of values has scattering in proportion to the density of states, which in doped crystals missed measurements by more, nearly always falling short, and sometimes had the wrong sign.", "The highest power factor is sought among the dopings of 10¹⁷ to 10²¹ per cm³ that give the coefficient the carriers' own sign, and leave the Fermi level within 0.5 eV of the gap.", "Doping only moves the Fermi level in the static crystal's bands, which is crude at 10²¹ per cm³. Phonon drag and polarons are left out, and whether the crystal can be so doped or so heated isn't calculated.", "The remaining notes are on the crystal's structure and ground state.", "The gap in r²SCAN is typically 20 to 30% too narrow, by our tests."], "caution": "Some of these results are doubtful; see the notes after them.", "structure": {"cell": {"a": 8.664, "b": 9.956, "c": 11.178, "alpha": 73.93, "beta": 89.95, "gamma": 77.87}, "sites": [["Sr", "2i", 0.0681, 0.1484, 0.1562], ["Sr", "2i", 0.1011, 0.1488, 0.5155], ["Sr", "2i", 0.2483, 0.4979, 0.0105], ["Sr", "2i", 0.2486, 0.5023, 0.5087], ["Sr", "2i", 0.4153, 0.8501, 0.3371], ["Sr", "2i", 0.4237, 0.8425, 0.9858], ["Ge", "2i", 0.0032, 0.4952, 0.7507], ["Ge", "2i", 0.1056, 0.7909, 0.2165], ["Ge", "2i", 0.2406, 0.2034, 0.861], ["Ge", "2i", 0.2546, 0.7949, 0.7108], ["Ge", "2i", 0.4, 0.2037, 0.359], ["Ge", "2i", 0.4972, 0.5068, 0.7487], ["O", "2i", 0.0037, 0.5866, 0.86], ["O", "2i", 0.0426, 0.4141, 0.4035], ["O", "2i", 0.0774, 0.8963, 0.635], ["O", "2i", 0.0903, 0.1094, 0.8434], ["O", "2i", 0.1234, 0.6265, 0.178], ["O", "2i", 0.1308, 0.7631, 0.3757], ["O", "2i", 0.1849, 0.3684, 0.7403], ["O", "2i", 0.2308, 0.8965, 0.1409], ["O", "2i", 0.2436, 0.76, 0.8708], ["O", "2i", 0.2507, 0.2393, 0.0035], ["O", "2i", 0.2732, 0.1024, 0.3294], ["O", "2i", 0.3148, 0.6288, 0.6745], ["O", "2i", 0.3675, 0.2398, 0.5009], ["O", "2i", 0.3836, 0.3672, 0.2382], ["O", "2i", 0.4015, 0.8937, 0.6467], ["O", "2i", 0.42, 0.0971, 0.8444], ["O", "2i", 0.4539, 0.5865, 0.3588], ["O", "2i", 0.4949, 0.4154, 0.903]], "relaxed_in": "r²SCAN", "starting_structure": "a measured one from the Crystallography Open Database"}, "values": {"net_doping_per_cm3": [1e+18, 1e+19, 1e+20, 1e+21], "seebeck_coefficient_microvolt_per_K": {"300 K": [-383, -194, -59, null], "600 K": [-473, -278, -110, null], "900 K": [-526, -330, -150, null]}, "seebeck_coefficient_with_scattering_by_density_of_states_microvolt_per_K": {"300 K": [-338, -154, -37, null], "600 K": [-425, -232, -74, null], "900 K": [-476, -281, -107, null]}, "seebeck_coefficient_by_axis_microvolt_per_K": {"best conducting": {"300 K": [-383, -194, -59, null], "600 K": [-473, -278, -110, null], "900 K": [-527, -330, -150, null]}, "second": {"300 K": [-383, -194, -58, null], "600 K": [-472, -278, -109, null], "900 K": [-526, -330, -150, null]}, "third": {"300 K": [-383, -194, -59, null], "600 K": [-473, -278, -110, null], "900 K": [-526, -330, -149, null]}}, "conductivity_over_relaxation_time_1e18_per_ohm_m_s": {"300 K": [0.066, 0.65, 6.2, null], "600 K": [0.064, 0.63, 6.1, null], "900 K": [0.062, 0.61, 5.9, null]}, "conductivity_over_relaxation_time_by_axis_1e18_per_ohm_m_s": {"best conducting": {"300 K": [0.068, 0.67, 6.4, null], "600 K": [0.066, 0.66, 6.3, null], "900 K": [0.064, 0.64, 6.2, null]}, "second": {"300 K": [0.066, 0.65, 6.2, null], "600 K": [0.063, 0.63, 6.0, null], "900 K": [0.061, 0.61, 5.9, null]}, "third": {"300 K": [0.063, 0.63, 5.9, null], "600 K": [0.061, 0.61, 5.8, null], "900 K": [0.059, 0.59, 5.7, null]}}, "fermi_level_above_the_conduction_band_bottom_eV": {"300 K": [-0.05, 0.02, 0.18, null], "600 K": [-0.15, -0.03, 0.16, null], "900 K": [-0.28, -0.1, 0.14, null]}, "conductivity_mass_in_electron_masses": {"300 K": [0.43, 0.43, 0.46, null], "600 K": [0.44, 0.45, 0.46, null], "900 K": [0.46, 0.46, 0.48, null]}, "seebeck_mass_in_electron_masses": {"300 K": [0.42, 0.42, 0.43, null], "600 K": [0.43, 0.43, 0.43, null], "900 K": [0.43, 0.43, 0.44, null]}, "highest_power_factor_over_relaxation_time_1e10_W_per_m_K2_s": {"300 K": 2.7, "600 K": 7.4, "900 K": 13}, "doping_at_that_power_factor_per_cm3": {"300 K": 2e+19, "600 K": 7e+19, "900 K": 1e+20}, "seebeck_coefficient_at_that_power_factor_microvolt_per_K": {"300 K": -134, "600 K": -136, "900 K": -137}, "gap_of_these_bands_eV": 5.25}, "ground_state": {"method": "r²SCAN", "program": "dft", "energy_above_hull_meV_per_atom": 0, "magnetic_order": "none"}, "notes_on_the_results": {"notes": ["The bands are r²SCAN's, corrected by a fit to HSE06's own levels at 34 k-points. Near the edges the fit misses a point that is left out of it by about 2 meV, on average.", "The bands have a gap of 5.25 eV, against a gap of 4.13 eV in r²SCAN.", "Within 0.3 eV of their bottom, the conduction bands have minima at Γ (one valley).", "These bands leave out spin–orbit coupling, which in so large a cell could need more than the 108 GiB of memory that we gave a run. It would change the coefficient wherever it splits or moves a band's edge. In the DFT code's r²SCAN, the bands have a gap of 4.13 eV with it, and a gap of 4.13 eV without.", "The sums count the calculated bands' states within 1.2 eV of the band edges, with BoltzTraP2's limit on the Fermi function's argument (fd._FD_XMAX) set to 60. For the second set, our script finds the mean squared velocity at each energy in bins of 0.005 meV, on up to eight randomly shifted k-meshes.", "BoltzTraP2 interpolated the bands from 568 k-points that symmetry leaves distinct, and misses further points near the edges by about 1 meV. The crystal's lattice planes lie up to 10.7 Å apart, so each k-point near a band edge was put on a line of 12 across the zone, at right angles to those planes. As a check, the sums were repeated with lines of half as many, and with a Fourier series that is smoother from one line to the next, each time with other random shifts. That changes the given tables of Seebeck coefficients and conductivities by 4% or less, with a coefficient's size taken as at least 86 μV/K and at most 500.", "A null Seebeck coefficient at one doping is where the Fermi level would lie over 0.5 eV beyond the gap, which wasn't calculated."]}, "run_times": {"this_property": ["r²SCAN single point with band energies, 6 runs (60 atoms, 12 k-points): from 14 s (bands at 4 k-points) to 2.1 min (bands at 64 k-points) on 16 vCPUs, summing to 6.1 min.", "Gaussian-process model of a hybrid's correction to the bands, 3 runs: 2 s each on 4 vCPUs (AMD EPYC), summing to 6 s.", "HSE06 single point with band energies, 5 runs (60 atoms, 6 k-points, bands at 6 k-points, light settings): 38 to 81 s each on 32 vCPUs (Intel Xeon), summing to 4.9 min.", "r²SCAN single point with band energies, 6 runs (60 atoms, 12 k-points): from 59 s (bands at 62 k-points) to 7.4 min (bands at 63 k-points) on 16 vCPUs (Intel Xeon), summing to 18 min.", "BoltzTraP2, band interpolation and Boltzmann transport, 3 runs (60 atoms, 48 bands): from 37 s (568 irreducible k-points) to 43 s (397 irreducible k-points) on 4 vCPUs (AMD EPYC), summing to 2.0 min.", "BoltzTraP2, band interpolation and search for valleys (60 atoms, 48 bands, 198 irreducible k-points): 4 s on 4 vCPUs (AMD EPYC).", "Together these used 9.1 vCPU-hours."]}}